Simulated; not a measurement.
{"formula": "TiMn3", "space_group": "C2/m", "property": "plasma frequency and Fermi velocity", "method": {"name": "r²SCAN", "program": "The DFT code and BoltzTraP2 26.3.1", "known_error": "In our tests on 28 metals, its plasma frequencies missed the measured ones by 13% in the median and were mostly too high, most of all in the magnets Fe and FeSn, at 1.7 and 2.6 times the measured."}, "notes": ["BoltzTraP2 interpolated the bands from 3988 irreducible k-points. The sums over the Fermi surface are at 300 K, without spin–orbit coupling. The plasma frequency is Drude's, unscreened. All electrons are taken to have one mean free path λ, which isn't calculated. Correlations that make electrons heavier are left out.", "These are the figures of the magnetic order that is given, and can change much with that order.", "The remaining notes are on the crystal's structure and ground state.", "r²SCAN can give a metal moments that are too large, or that the real one lacks, and can choose the wrong order.", "r²SCAN's large moments on Mn made several metals' volumes over 5% too large in our tests."], "caution": "The crystal's structure or ground state is in some doubt; see the notes after the results.", "values": {"plasma_frequency_eV": 1.21, "rms_fermi_velocity_1e5_m_per_s": 1.18, "resistivity_times_mean_free_path_1e-16_ohm_m2": 43.2, "lowest_plasma_frequency_eV": 1.0, "highest_plasma_frequency_eV": 1.33, "resistivity_times_mean_free_path_along_best_axis_1e-16_ohm_m2": 33.9, "resistivity_times_mean_free_path_along_worst_axis_1e-16_ohm_m2": 58.2}, "structure": {"cell": {"a": 8.558, "b": 5.022, "c": 8.53, "beta": 110.91}, "sites": [["Ti", "2a", 0, 0, 0], ["Ti", "4i", 0.1275, 0, 0.4218], ["Mn", "2d", 0, 0.5, 0.5], ["Mn", "4i", 0.3333, 0, 0.0101], ["Mn", "4i", 0.409, 0, 0.7355], ["Mn", "8j", 0.1752, 0.2472, 0.7434]], "relaxed_in": "r²SCAN", "starting_structure": "a calculated one from the Alexandria database"}, "ground_state": {"method": "r²SCAN", "program": "dft", "energy_above_hull_meV_per_atom": 131, "magnetic_order": "antiferromagnetic"}, "notes_on_the_results": {"notes": ["The plasma frequency is 1.33 eV at 14° from [101], 1.26 along b and 1.00 at 14° from [10−1], with a root mean square of 1.21. On their own k-mesh, these sums have 0.57 states per eV and atom at the Fermi level.", "The resistivity times λ is 33.9 × 10⁻¹⁶ Ω m² at 13° from [101], 44.1 along b and 58.2 at 13° from [10−1], with a harmonic mean of 43.2.", "The remaining notes are on the crystal's structure and ground state.", "The crystal's relaxation began in space group R-3m with 12 atoms in the primitive cell, and didn't keep that symmetry.", "Another structure of this formula, one built by analogy in space group P6_3/mmc, lies 100 meV per atom below the crystal."]}, "run_times": {"this_property": ["r²SCAN single point with band energies, 31 runs (24 atoms, 270 k-points, spin-polarised): from 2.6 min (bands at 284 k-points) to 5.9 min (bands at 285 k-points) on 16 vCPUs (Intel Xeon), summing to 2.0 h.", "BoltzTraP2, band interpolation and Boltzmann transport, 4 runs (24 atoms): from 5 s (26 bands, 69 irreducible k-points) to 11 s (28 bands, 1,334 irreducible k-points) on 4 vCPUs (AMD EPYC), summing to 30 s.", "BoltzTraP2, band interpolation and Boltzmann transport (24 atoms, 28 bands, 3,988 irreducible k-points): 43 s on 32 vCPUs (AMD EPYC).", "Together these used 32 vCPU-hours."]}}